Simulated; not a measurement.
{"formula": "Cs2TlRuCl6", "space_group": "Fm-3m", "property": "Bader charges", "method": {"name": "r²SCAN+rVV10, with Bader's analysis of the density", "program": "our DFT code", "known_error": "In our tests on over 100 crystals, our DFT code's and VASP's mean charges of an element differed by 0.01 e in the median, and by about 0.3 e at most, in perchlorates, where our DFT code's match a calculation with all the electrons."}, "notes": ["A Bader charge is not an oxidation state: in a salt it's usually smaller, and in an alloy it also counts how the atoms share the space.", "Our own script averages the atoms' charges, and gives any maximum of the density on a bond between two like atoms of a non-metal or metalloid to those atoms.", "The values leave out spin–orbit coupling.", "The remaining notes are on the crystal's structure and ground state.", "Without a U, the gap in r²SCAN+rVV10 of a compound with moments on an open d shell can be several times too narrow.", "The magnetic orders were compared without spin–orbit coupling, which is strong on Ru, and can change which is lowest.", "r²SCAN+rVV10 can choose the wrong magnetic order, or give one to a crystal that really has none."], "caution": "The crystal's structure or ground state is in some doubt; see the notes after the results.", "structure": {"cell": {"a": 10.641}, "sites": [["Cs", "8c", 0.25, 0.25, 0.25], ["Tl", "4a", 0, 0, 0], ["Ru", "4b", 0.5, 0.5, 0.5], ["Cl", "24e", 0.2773, 0, 0]], "relaxed_in": "r²SCAN+rVV10", "starting_structure": "a calculated one from the Open Quantum Materials Database"}, "values": {"mean_charges_e": {"Cs": 0.88, "Tl": 0.78, "Ru": 1.21, "Cl": -0.63}, "mean_basin_volumes_Å3": {"Cs": 39.2, "Tl": 27.0, "Ru": 13.4, "Cl": 30.4}}, "ground_state": {"method": "r²SCAN+rVV10", "program": "our DFT code", "energy_above_hull_meV_per_atom": 18, "magnetic_order": "ferromagnetic", "kind_of_order_is_decided_in_this_method": false}, "notes_on_the_results": {"notes": ["The remaining notes are on the crystal's structure and ground state.", "The crystal's relaxation began in space group R-3 with 10 atoms in the primitive cell, and ended within 0.03 Å of the higher symmetry of space group Fm-3m.", "The magnetic order is undecided, since the lowest states are too close to rank with confidence. The spins lie 7.5 Å or more apart and hardly couple, so they would be paramagnetic at all but the lowest temperatures."]}, "run_times": {"this_property": ["Our DFT code, r²SCAN+rVV10 single point with Bader charges (10 atoms, 324 k-points, spin-polarised): 36 s on 16 vCPUs (Intel Xeon)."]}}